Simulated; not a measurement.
{"formula": "YPtSb", "space_group": "F-43m", "property": "point defect", "of": {"defect": "Se on Sb's site"}, "method": {"name": "DD-RSH-CAM supercell at one k-point, with the atoms held where r²SCAN left them after a search in PBEsol, and corrected for its size", "program": "VASP 6.6.1, with our DFT code for the band gap and the permittivities, and pydefect 0.10.1 for the correction", "known_error": "Seventeen donors' levels were 0.19 eV from measured ones on average, but the six deeper than 0.1 eV were 0.4 off and the worst 1.7."}, "notes": ["Charges from +1 to −1 were calculated, in a supercell of 48 atoms whose images lie 11.4 Å apart. There, at one mean-value k-point, away from Γ, VASP relaxed nine defect structures with PBEsol, and then, with r²SCAN, the best at each charge that the defect held. A relaxation stops, often at its first step in the second functional, once it is predicted to gain under 4 meV more in the first or 8 meV in the second, and that gain is counted. One that runs out of steps may have up to 50 meV left. The size correction (after Kumagai and Oba) uses a static permittivity of 19.3. Across a direct gap of only 0.46 eV that permittivity may be too large, and so the correction too small.", "Only the nearest neighbours are listed, so longer bonds may be left out.", "The remaining notes are on the crystal's structure and ground state.", "The ground state's two gaps alone don't show whether spin–orbit coupling has inverted the bands.", "With spin–orbit coupling a gap in r²SCAN is usually too narrow, unless the bands are inverted, so it needn't be nearer the real one than the gap without."], "caution": "Some of these results are doubtful; see the notes after them.", "structure": {"cell": {"a": 6.585}, "sites": [["Y", "4a", 0, 0, 0], ["Pt", "4c", 0.25, 0.25, 0.25], ["Sb", "4b", 0.5, 0.5, 0.5]], "relaxed_in": "r²SCAN", "starting_structure": "a measured one from the Crystallography Open Database"}, "values": {"host_band_gap_eV": 0.66}, "ground_state": {"method": "r²SCAN", "program": "our DFT code", "energy_above_hull_meV_per_atom": 0, "magnetic_order": "none"}, "notes_on_the_results": {"notes": ["VASP then ran DD-RSH-CAM on three of the defect's structures and on the perfect cell, with the atoms held. Those are the states that were stable in r²SCAN or might become so, and the hybrid hasn't tested any other charge. The valence-band top is the perfect cell's highest level, moved by r²SCAN's step from its k-point to the true top, and the gap of 0.7 eV is DD-RSH-CAM's by our DFT code. These values leave out spin–orbit coupling, which narrows the ground state's gap by 0.21 eV. DD-RSH-CAM's share of exact exchange falls from 100% at short range to 6% at long range, which is the inverse of the crystal's electronic permittivity, and is half way between at 0.4 Å. Where a band edge is made of d levels whose shell isn't full, DD-RSH-CAM's gap can be far too wide: by 1 to 3 eV in the monoxides from MnO to NiO (Liu et al., 2020, J. Phys.: Condens. Matter 32, 015502). In our tests it is 0.7 eV too wide in TiO₂, whose shell is empty, and in LiCoO₂, whose cobalt has no moment, it is 6.5 eV where HSE06 gives 4.2.", "A carrier is widely spread in the hybrid. In so small a cell its exchange with itself and the size correction then make its level too deep, so that isn't settled.", "A charge of −1 isn't counted, since its last carriers are probably the band's own, which only so small a cell holds near the defect.", "As the Fermi level rises through the gap, the defect's charge seems to go from +1 to −1. (+1/−1) isn't settled, and came out 0.60 eV above the valence-band top and 0.05 eV below the conduction-band bottom. It takes more than one electron at once, but there the charge 0 lies 0.05 eV higher by a hydrogen-like estimate, so near that a negative U isn't shown.", "Counting from the valence-band top, the study from r²SCAN's energies, in HSE06's gap of 0.8 eV, has (+1/0) shallow, under 0.01 eV from the conduction-band bottom by a hydrogen-like model.", "At a charge of +1, it has 4 Pt at 2.99 Å and 6 Y at 3.25 Å, where Sb had 4 Pt at 2.85 Å and 6 Y at 3.29 Å. At a charge of −1, it has 4 Pt at 2.89 to 3.45 Å and 6 Y at 3.01 to 3.44 Å, where Sb had 4 Pt at 2.85 Å and 6 Y at 3.29 Å, and lies 0.4 Å off the site.", "In DD-RSH-CAM some of the charge is in a band at a charge of 0, so that state is left out.", "At a charge of −1 a carrier has a wide orbital, which in so small a cell gains up to 0.10 eV too much by exchange with itself, so it may be bound that much less.", "At a charge of −1 the extra electrons spread widely from each of the search's usual starting structures that settled in PBEsol, whose conduction band lies too low. So four distorted starting structures were relaxed again at a k-point where that band lies 0.43 eV higher. The lowest structure that kept those electrons localised gave no such state back at the usual k-point, with its atoms held. A DX centre isn't ruled out.", "These further numbers aren't settled. A state at a charge of 0 isn't counted, since some of the charge is in a band. If it is counted, then by DD-RSH-CAM's own states, at +1, 0 and −1, (+1/0) lies 0.15 eV below the conduction-band bottom. The energy of so spread an electron depends on the cell. At its one k-point, the perfect crystal's lowest empty level lies 0.09 eV above the conduction-band bottom, and the electron gains up to 0.10 eV by exchange with itself.", "The remaining notes are on the crystal's structure and ground state.", "Without spin–orbit coupling, a narrow gap in r²SCAN of a compound of Sb, Te, Hg or Tl can be too wide as well as too narrow."]}, "run_times": {"this_property": ["Our DFT code, r²SCAN DFPT permittivity and Born charges with their ground state (3 atoms, 8×8×8 k-mesh, further k-points of its own for the field's response): 21 s on 4 vCPUs (Intel Xeon).", "Our DFT code, RPA@r²SCAN dielectric matrix at one q-point with its ground state (3 atoms, 2×2×2 k-mesh, 641 empty bands, 150 eV screening cutoff): 8 s on 4 vCPUs (Intel Xeon).", "Our DFT code, DD-RSH-CAM single point (3 atoms, 6×6×6 k-mesh): 12 s on 16 vCPUs (AMD EPYC).", "Our DFT code, r²SCAN single point (3 atoms, 5×5×5 k-mesh): 6 s on 4 vCPUs (AMD EPYC).", "Our DFT code, HSE06 single point (3 atoms, 6×6×6 k-mesh): 9 s on 16 vCPUs (AMD EPYC).", "Our DFT code, r²SCAN single point with band energies (3 atoms, 7×7×7 k-mesh, bands at 4 k-points): 5 s on 4 vCPUs (AMD EPYC).", "Our DFT code, r²SCAN DFPT Γ-point phonons, permittivity and Born charges with their ground state (3 atoms, 8×8×8 k-mesh, further k-points of its own for the field's response): 38 s on 4 vCPUs (AMD EPYC).", "pydefect, finite-size charge corrections, 11 runs: 2 to 3 s each on 4 vCPUs, summing to 24 s.", "Its runs, timed or not, include those on the perfect crystal, and the semilocal search for the defect's structures."]}}